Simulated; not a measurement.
{"formula": "SrPdPtGa2", "space_group": "P4/nmm", "property": "relaxed structure and formation energy", "method": {"name": "r²SCAN", "program": "our DFT code", "known_error": "On alloys and other crystals with few anions or none in our tests, it missed measured formation enthalpies by 0.05 eV per atom and volumes by 1.5% on average. Its competing phases and elements may have used any of our builds. Put on one zero, their energies agreed within 0.13 meV per atom in nine of ten, but about one magnetic run in fifty ended in another state."}, "notes": ["A learned potential took the relaxation's first steps, and DFT finished it. No distortion of lower symmetry was looked for, except any that an order of spins or orbitals brings, so the crystal may be unstable against one.", "The values with spin–orbit coupling rest on a further run, with no atom moved. All the others leave it out. In our tests on six compounds, our DFT code and VASP differed by 0.01 eV per atom on average in the coupling's effect on the formation energy.", "The hull is built from a list of measured and predicted phases of these elements, in the same method. Most of those were relaxed by a learned potential and then loosely by DFT, which in a few left the potential's cell as it was.", "In our tests the cohesive energies of 22 transition metals missed by 0.4 eV per atom on average, and a compound carries its elements' errors in proportion.", "The states at the Fermi level are averaged over about 0.1 eV.", "A label such as Ga1 counts that element's sites, in the structure's order.", "The formation energy is relative to fcc Sr (ferromagnetic in r²SCAN, unlike the real metal; the moments lower that metal by about 8 meV per Sr atom), fcc Pd (ferromagnetic in r²SCAN, unlike the real metal; the moments lower that metal by about 10 meV per Pd atom), fcc Pt and α-Ga."], "values": {"formation_energy_eV_per_atom": -0.812, "energy_above_hull_meV_per_atom": 62, "cohesive_energy_eV_per_atom": 4.26, "band_gap_eV": 0.0, "states_at_fermi_level_per_eV_per_atom": 0.55, "unenhanced_sommerfeld_coefficient_mJ_per_K2_per_mol_of_atoms": 1.29, "density_g_per_cm3": 8.84, "volume_Å3_per_atom": 19.86, "magnetic_order": "none", "formation_energy_with_spin_orbit_eV_per_atom": -0.796, "band_gap_with_spin_orbit_eV": 0.0, "states_at_fermi_level_with_spin_orbit_per_eV_per_atom": 0.54, "dimensions_of_bonding": 3, "is_polar": false, "nearest_neighbours_Å": {"Pt–Ga": 2.54, "Pd–Ga": 2.55, "Sr–Pt": 3.34}, "neighbours": {"Sr": "4 Pt at 3.34 Å, 8 Ga (4 at 3.36 and 4 at 3.41 Å) and 4 Pd at 3.37 Å", "Pd": "5 Ga (1 at 2.55 and 4 at 2.56 Å) and 4 Sr at 3.37 Å", "Pt": "4 Ga at 2.54 Å, 4 Pt at 3.11 Å and 4 Sr at 3.34 Å [distorted cuboctahedron]", "Ga1": "4 Pd at 2.56 Å, 4 Ga at 3.11 Å and 4 Sr at 3.41 Å", "Ga2": "4 Pt at 2.54 Å, 1 Pd at 2.55 Å and 4 Sr at 3.36 Å"}, "lowest_mixture_of_other_formulas": [{"formula": "Sr2PdPt3Ga4", "space_group": "P-4m2", "share_of_atoms": 0.5, "formation_energy_eV_per_atom": -0.914, "structure_is_from": "Alexandria"}, {"formula": "SrPd3Ga2", "space_group": "P6/mmm", "share_of_atoms": 0.3, "formation_energy_eV_per_atom": -0.812, "structure_is_from": "OQMD"}, {"formula": "SrPtGa2", "space_group": "Cmcm", "share_of_atoms": 0.2, "formation_energy_eV_per_atom": -0.835, "structure_is_by_analogy": true}], "energy_above_that_mixture_meV_per_atom": 55}, "structure": {"origin_choice": 2, "cell": {"a": 4.402, "c": 10.247}, "sites": [["Sr", "2c", 0.25, 0.25, 0.2457], ["Pd", "2c", 0.25, 0.25, 0.6283], ["Pt", "2a", 0.75, 0.25, 0], ["Ga", "2b", 0.75, 0.25, 0.5], ["Ga", "2c", 0.25, 0.25, 0.8772]], "relaxed_in": "r²SCAN", "before_relaxation": {"source": "a calculated one from the Open Quantum Materials Database", "space_group": "P4/nmm", "origin_choice": 2, "cell": {"a": 4.464, "c": 10.247}, "sites": [["Sr", "2c", 0.25, 0.25, 0.2457], ["Pd", "2c", 0.25, 0.25, 0.6289], ["Pt", "2a", 0.75, 0.25, 0], ["Ga", "2b", 0.75, 0.25, 0.5], ["Ga", "2c", 0.25, 0.25, 0.8784]]}}, "notes_on_the_results": {"notes": ["The crystal lies 62 meV per atom above another structure of this formula, one from OQMD in space group P4/nmm too but with its atoms arranged differently. That structure has a formation energy of −0.874 eV per atom and 19.8 Å³ per atom, and is listed with 10 atoms in its primitive cell. On its own mesh of k-points, that structure's gap is zero in r²SCAN.", "No lower state came from starting with parallel or opposed spins. The first, coarse run had moments, which died in the relaxation."]}, "run_times": {"relaxation_and_ground_state": ["The learned potential PET-MAD, first guess at the structure, which DFT may not use (10 atoms): 13 s on 4 vCPUs (AMD EPYC).", "Our DFT code, r²SCAN single point, 9 runs (10 atoms): from 10 s (200 k-points, light settings) to 34 s (192 k-points, spin-polarised, light settings) on 4 vCPUs (Intel Xeon), summing to 3.2 min.", "Our DFT code, r²SCAN single point, 3 runs (20 atoms, spin-polarised, light settings): from 17 s (98 k-points) to 25 s (96 k-points) on 16 vCPUs (Intel Xeon), summing to 63 s.", "Our DFT code, r²SCAN relaxation, 2 runs (10 atoms, 196 k-points, spin-polarised, 5 steps): 8 to 15 s each on 16 vCPUs.", "Our DFT code, r²SCAN single point with band energies (10 atoms, 256 k-points, bands at 115 k-points): 24 s on 16 vCPUs (Intel Xeon).", "Our DFT code, r²SCAN single point with density of states (10 atoms, 147 k-points, 1,176-point k-mesh for the density of states): 9 s on 16 vCPUs (Intel Xeon).", "Our DFT code, r²SCAN+SOC single point with density of states (10 atoms, 147 k-points, 1,176-point k-mesh for the density of states): 83 s on 16 vCPUs (Intel Xeon).", "Together these used 68 vCPU-minutes."]}}